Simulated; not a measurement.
{"formula": "ZnMnGeO4", "space_group": "Pnma", "property": "magnetic ordering temperature, exchange couplings and magnons", "method": {"name": "r²SCAN+U (U = 1.7 eV on Mn) fit to collinear orders' energies, with a classical Monte Carlo", "program": "The DFT code and UppASD 6.0.2", "known_error": "On oxides and fluorides with a U it was mostly too low, and came within a quarter of the measured ordering temperature for 7 of 9 in our first test but only 1 of 11 in a second, where it gave 0.1 to 2 times the measured one, and it was far too high for a ferromagnetic iodide."}, "notes": ["The couplings are from the energies of collinear orders, with the relaxed crystal held. 15 runs were made, in cells of up to 56 atoms. The k-meshes have 16 to 36 points.", "The magnons are from linear spin-wave theory without anisotropy.", "The Curie–Weiss temperature is much rougher than an ordering temperature, and can have the wrong sign where couplings compete.", "A coupling's neighbours are the number of such pairs that an atom of its first site has, on average.", "With the same couplings, quantum spins S would have mean-field and Curie–Weiss temperatures (S + 1)/S times as large as these classical ones.", "With a U the couplings and magnons may still be too strong. Classical spins order too low, which can hide that in the temperature.", "The remaining notes are on the crystal's structure and ground state.", "In our tests on oxides of divalent Mn or Ni, the gap in r²SCAN with a U was mostly too narrow, by up to 1.8 eV.", "r²SCAN+U can choose the wrong magnetic order, or give one to a crystal that really has none."], "values": {"neel_temperature_K": 36, "mean_field_temperature_K": 53, "curie_weiss_temperature_K": -60, "model_keeps_the_order": true, "magnon_bandwidth_meV": 5.8, "fastest_magnon_speed_km_per_s": 2.4, "slowest_magnon_speed_km_per_s": 1.8, "mean_spins_with_what_they_induce_μB": {"Mn": 5.0}, "chief_couplings": [{"pair": "Mn–Mn", "distance_Å": 4.01, "neighbours": 4, "spins": "opposed", "J_meV": -3.11}, {"pair": "Mn–Mn", "distance_Å": 4.97, "neighbours": 2, "spins": "parallel", "J_meV": -0.05}, {"pair": "Mn–Mn", "distance_Å": 5.69, "neighbours": 2, "spins": "opposed", "J_meV": -0.92}, {"pair": "Mn–Mn", "distance_Å": 5.85, "neighbours": 2, "spins": "parallel", "J_meV": 0.08}, {"pair": "Mn–Mn", "distance_Å": 5.94, "neighbours": 2, "spins": "parallel", "J_meV": -0.06}, {"pair": "Mn–Mn", "distance_Å": 6.19, "neighbours": 2, "spins": "parallel", "J_meV": -0.42}, {"pair": "Mn–Mn", "distance_Å": 6.68, "neighbours": 2, "spins": "opposed", "J_meV": -0.2}]}, "structure": {"cell": {"a": 10.696, "b": 6.187, "c": 4.971}, "sites": [["Zn", "4a", 0, 0, 0], ["Mn", "4c", 0.2231, 0.25, 0.489], ["Ge", "4c", 0.4094, 0.25, 0.9307], ["O", "4c", 0.0577, 0.25, 0.7363], ["O", "4c", 0.4115, 0.25, 0.2805], ["O", "8d", 0.1596, 0.5255, 0.2686]], "relaxed_in": "r²SCAN+U (U = 1.7 eV on Mn)", "starting_structure": "a calculated one from the Materials Project"}, "ground_state": {"method": "r²SCAN+U", "program": "dft", "energy_above_hull_meV_per_atom": 23, "magnetic_order": "antiferromagnetic"}, "notes_on_the_results": {"notes": ["They are fitted to E = −Σ J e·e over pairs of unit vectors, so a positive J favours parallel spins. There are 7 couplings, out to 6.7 Å, which take in those of longer bonds. The fit misses the energies by 0.01 meV per spin, where those energies span 15 meV per spin.", "All of one atom's couplings add up to: Mn +13.8 meV. In such a sum each counts as positive where it favours this order. In the model, parallel spins lie 15 meV per spin above this order, with the structure held.", "In the model this order is stable against every small turn, so no spiral, canting or other order lies lower."]}, "run_times": {"this_property": ["r²SCAN+U single point, 3 runs (28 atoms, 36 k-points, spin-polarised): 22 to 41 s each on 4 vCPUs (AMD EPYC), summing to 1.7 min.", "r²SCAN+U single point, 12 runs (spin-polarised): from 10 s (28 atoms, 36 k-points) to 34 s (56 atoms, 16 k-points) on 16 vCPUs, summing to 3.8 min.", "UppASD, classical Heisenberg Monte Carlo temperature scan with the model's ground state and spin waves (4 spins and 32 couplings per cell, supercells of some thousands of spins): 29 s on 16 vCPUs (AMD EPYC).", "Together these used 75 vCPU-minutes."]}}